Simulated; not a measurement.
{"material": "amorphous Si₀.₆Mg₀.₄O₀.₉₇N₀.₄₂ on GaN", "family": "amorphous insulators on GaN and silicon carbide", "design": {"channel": "GaN", "host": "Si", "guest": "Mg", "share": 0.4, "nitrogen": 0.3}, "what": "band alignment of amorphous Si₀.₆Mg₀.₄O₀.₉₇N₀.₄₂ on GaN(0001)", "method": "The line-up is the mean of 10 stacks in r²SCAN, and the insulator's edges are the median of 6 vibrating cells in dielectric-dependent PBE0. All were quenched with the learned potential PET-MAD. The channel's edges are HSE06's, with spin–orbit coupling. The code is our DFT code, but for the channel's lattice and spin–orbit shift and the permittivity, which are VASP's. The interfaces are abrupt, with no interlayer. A stack has a gap if r²SCAN gives it over 0.3 eV at its one k-point. The others are averaged in, and the barriers are unsound if they are the majority. The optical permittivity is from r²SCAN in VASP.", "check_against_measurements": {"summary": "Barriers for holes were compared with 18 photoemission values from three groups, mostly of simple oxides on GaN. A change of insulator within one group's values was 0.63 eV off, against 1.03 eV for predicting no change, but among the metal oxides alone it was hardly better than predicting no change. Barriers for electrons failed the same check (1.6 eV off, no better than no change), and oxynitrides, the interface's own dipole and the other properties are unchecked.", "properties": {"barrier for holes": {"bar": "missed, with an error in a change of 0.63 eV, where 0.5 was allowed and predicting no change gives 1.03", "least_change_taken_as_resolved": "0.65 eV"}}, "failed": {"barrier for electrons": "an error in a change of 1.63 eV, against a bar of 0.50 and 1.60 for predicting no change"}}, "known_limit": "Against 12 measured cases on GaN and SiC, ten of this method's conduction edges were within about 0.8 eV, as often high as low. MgO's was about 3 eV too low, and that of an oxide of Al and Ti 1.5 eV too high. So a change in the barrier for electrons between insulators was no better than predicting none.", "caveats": ["By our own rule, a cell is partly crystallised if its cations' strongest Bragg peak is over half a perfect crystal's. Glassy ones have 0.15 to 0.4 of it, and some lie between.", "The hybrid's gaps of these glasses can miss those of real films by about 2 eV either way. Silica's is 9.9 eV against a measured 8.9 (Afanas'ev and Stesmans, 2000), and MgO's barriers on GaN are 2.3 eV for holes and 0.1 for electrons, against a measured 1.2 and 2.8 (Supardan and colleagues, 2019)."], "against_photoemission": "This very pair wasn't compared. In the check's SiO₂ on GaN, the barrier for holes is within 0.1 eV of the median of 2 series of measurements (whose values span 1.2 eV). Nitrogen moves the valence edge, and this design may miss by another amount.", "percent_of_stacks_with_a_gap": 90.0, "channel_gap_ev": 3.154, "values": {"electron_barrier_ev": 2.735, "hole_barrier_ev": 0.312, "insulator_gap_ev": 6.201, "density_g_cm3": 2.635, "optical_permittivity": 2.796}, "standard_errors_of_sampling": {"electron_barrier_ev": 0.179, "hole_barrier_ev": 0.172, "insulator_gap_ev": 0.107, "density_g_cm3": 0.03, "optical_permittivity": 0.024}, "partly_crystallised_but_counted_with_the_rest": {"stacks": "0 of 10", "cells_of_the_glass": "0 of 6"}, "definitions": "The barrier for holes is the channel's valence edge less the insulator's, and that for electrons is the insulator's conduction edge less the channel's. By our own rule, the glass's valence edge passes over one filled level for every 20 anions, which in oxides usually puts it 0.2 to 0.7 eV under the highest, and with nitrogen can put it further. Its conduction edge passes over up to as many empty levels that are spread over fewer than ten atoms.", "run_times": ["r²SCAN and HSE06 on the channel's crystal in our DFT code (4 atoms): 11 s on 16 vCPUs (Intel Xeon).", "melt, quench and vibrations of the glass with PET-MAD, 6 runs (127 atoms): 1,802 to 2,136 s each on 4 vCPUs (AMD EPYC, Intel Xeon).", "r²SCAN relaxation of the glass in our DFT code, 6 runs (127 atoms): 93 to 500 s each on 16 vCPUs (AMD EPYC, Intel Xeon).", "levels of the glass in our DFT code, once with HSE06 and twice with dielectric-dependent PBE0, 6 runs (127 atoms): 211 to 695 s each on 16 vCPUs (AMD EPYC, Intel Xeon).", "melt and quench of the insulator on the channel with PET-MAD, 10 runs (312 atoms): 674 to 1,185 s each on 16 vCPUs (AMD EPYC, Intel Xeon).", "r²SCAN relaxation of the stack in our DFT code, 10 runs (402 atoms): 386 to 932 s each on 16 vCPUs (AMD EPYC, Intel Xeon)."]}